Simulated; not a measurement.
{"formula": "BaCaSb4", "space_group": "Pm", "property": "surface energy and work function", "of": {"face": "(1 0 -2)", "terminations": ["Sb, with CaSb at 0.41 Å beneath it as cut", "Sb, with Sb at 0.14 Å and Ba at 0.40 Å beneath it as cut"]}, "method": {"name": "r²SCAN+rVV10 on a slab", "program": "dft", "known_error": "In our r²SCAN tests, work functions were 0.2 eV too low on average and up to 0.7 (37 faces of 16 crystals), and five elements' mean surface energies within 21% of measurement; compounds' are untested."}, "notes": ["Those differ slightly, which adds to the error of any difference between the runs, and can by itself fail a check.", "The surface stress is rough: in our test on one face of a metal, it went from 0.8 to 1.9 N/m with the mesh and the thickness.", "The cut breaks 5.9 Ba–Sb (3.50 to 3.58 Å) and 5.9 Ca–Sb (3.36 Å) bonds per nm², besides 2.0 Ca–Sb (3.90 Å) contacts, for the two new faces together.", "The slab's two sides differ, so its energy and stress are their means, and any pair of numbers is in the order of the terminations.", "The slab is bare and stoichiometric. A learned potential (PET-OMat) chose its cut and starting positions, from which r²SCAN+rVV10 relaxed it, with its middle held. A reconstruction may have been missed, and no other thickness was tried.", "The values leave out spin–orbit coupling."], "caution": "The crystal's structure or ground state is in some doubt; see the notes after the results.", "structure": {"cell": {"a": 4.88, "b": 4.291, "c": 9.515, "beta": 104.35}, "sites": [["Ba", "1a", 0, 0, 0], ["Ca", "1b", 0.1317, 0.5, 0.4329], ["Sb", "1a", 0.3671, 0, 0.7179], ["Sb", "1a", 0.601, 0, 0.3536], ["Sb", "1b", 0.5706, 0.5, 0.1421], ["Sb", "1b", 0.7432, 0.5, 0.6797]], "relaxed_in": "r²SCAN+rVV10", "starting_structure": "a calculated one from the Open Quantum Materials Database", "slab": {"atoms": 24, "thickness_A": 15.2, "surface_cell": {"a": 4.29, "b": 11.82, "gamma": 90.0}}}, "values": {"mean_surface_energy_J_per_m2": 0.49, "work_function_eV": [3.82, 3.26], "mean_tensile_surface_stress_averaged_over_directions_N_per_m": 0.8, "outer_atoms_move_out_from_slab_middle_A": [{"Sb": 0.04}, {"Sb": 0.12}]}, "ground_state": {"method": "r²SCAN+rVV10", "program": "dft", "energy_above_hull_meV_per_atom": 20, "magnetic_order": "none"}, "notes_on_the_results": {"notes": ["Another cut of this face gives 0.57 J/m², as the mean of its two sides.", "The remaining notes are on the crystal's structure and ground state.", "The ground state's bands, in r²SCAN+rVV10, touch or overlap only slightly, and that functional can close a real gap."]}, "run_times": {"this_property": ["The learned potential PET-OMat, first guess at the structure, which DFT may not use (6 atoms): 8 s on 4 vCPUs (AMD EPYC).", "The learned potential PET-OMat, screening and relaxations of candidate slabs, 3 runs (at most 128 atoms): from 25 s (1 face) to 3.5 min (15 faces) on 16 vCPUs, summing to 4.4 min.", "r²SCAN+rVV10 relaxation in a fixed cell, 4 runs (cell with vacuum): from 41 s (12 atoms, 72 k-points, 6 steps) to 4.7 min (48 atoms, 20 k-points, 8 steps) on 16 vCPUs (Intel Xeon), summing to 8.4 min.", "r²SCAN+rVV10 single point, 6 runs: from 23 s (6 atoms, 1,170 k-points) to 3.0 min (48 atoms, 35 k-points, cell with vacuum) on 16 vCPUs, summing to 6.3 min.", "r²SCAN+rVV10 single point, 3 runs: from 45 s (6 atoms, 1,092 k-points) to 1.8 min (12 atoms, 648 k-points) on 4 vCPUs (Intel Xeon 6975P-C), summing to 4.0 min.", "r²SCAN+rVV10 relaxation in a fixed cell (24 atoms, 36 k-points, cell with vacuum, 5 steps): 13 min on 16 vCPUs (Intel Xeon).", "r²SCAN+rVV10 single point (24 atoms, 81 k-points, cell with vacuum): 4.3 min on 16 vCPUs (Intel Xeon).", "Together these used 10 vCPU-hours.", "These runs were for 5 cuts of its faces together."]}}